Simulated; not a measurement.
{"fragment": "SiH3SiH2", "formula": "Si2H5", "covered_by": "Co*, 24 in the cell, or 20.5 a nm²", "face": "CoSi(100)", "about": "Part of a network of reactions for the thermal atomic layer deposition of CoSi on itself. The slab was cut from the crystal at rev-vdW-DF2's lattice (a = 4.419 Å), and is 7.5 Å thick, with its lowest 50% of atoms held and Co and Si outermost. In rev-vdW-DF2 it had the lowest surface energy, by only 1 to 3%, of 29 endings of 6 low-index faces that aren't polar, each in its smallest cell, at chemical potentials midway between those of the film's equilibria with its two neighbouring solids. In rev-vdW-DF2's tests of this slab with Cl, CO and an adatom, a finer k-mesh than the energies' moved an energy of adsorption by up to 0.008 eV (0.5%), a wider cell (where the site was the same) by 0.005 eV (0.3%), and more held layers by 0.01 eV (0.7%), where the percentages are of those energies' mean size. The clean slab has no moment in rev-vdW-DF2, but r²SCAN+rVV10 has a magnetic state that is 20 meV an atom lower, which isn't used.", "method": "Plane-wave PAW DFT in our DFT code. rev-vdW-DF2 made the structures and vibrations, from starts that learned potentials proposed, and r²SCAN+rVV10, optB88-vdW and RPBE are single points on those structures. optB88-vdW is close kin to rev-vdW-DF2, so their agreement shows little. RPBE has no dispersion, so it binds large fragments too weakly, to the slab and to each other. A star marks what is adsorbed. Energies are electronic, with no zero-point energy unless they say so. PET-MAD ran with D3 dispersion. The slab is Co48Si48, with its lowest 48 atoms held, in a cell of 1.17 nm² by 25 Å, with a dipole correction. Its k-mesh is 2×2 shifted for structures and 3×3 for energies, which are extrapolated from a Gaussian smearing of 0.2 eV. Each energy had a search for lower electronic states. rev-vdW-DF2's also tested for a magnet, and the other methods have spin only where it found one. In a bond or a structure the slab's atoms are marked (s) and the layer's (l), and z is from the slab's highest atom under the layer alone. Atoms count as bonded within 1.22 times the sum of their covalent radii plus 0.1 Å, and hollows of different stacking aren't told apart. The layer serves as the surface. Its atoms stay near their places in the lowest arrangement found in which all touch the slab, and none of the slab's moves by over about 1.8 Å. Each energy is taken against that layer alone. Whatever the equation names is added to the whole layer. Whether such a layer would form, or last at a process's temperature, isn't tested here.", "the_layer_alone_in_rev-vdW-DF2": {"copies_by_their_bonds": {"Co to 1 Co and 1 Si": 12, "Co to 2 Co and 3 Si": 6, "Co to 3 Co and 2 Si": 6}, "contacts_of_bonding_length_between_copies": {"Co–Co": 72}}, "known_errors": ["Against 9 binding energies of H, O and small molecules on Ru, Rh and Ir, derived from measurements, the mean absolute error was 0.33 eV (29% of the mean size) in rev-vdW-DF2, 0.49 (43%) in r²SCAN+rVV10, 0.33 (29%) in optB88-vdW and 0.29 (25%) in RPBE. In rev-vdW-DF2, all of them were too strong. RPBE's error is mostly that of NH₃ and two alkanes, which it binds too weakly or not at all. In rev-vdW-DF2, 7 differences between them of over 0.2 eV (0.61 on average) were 25% off, and 100% had the right sign. So rev-vdW-DF2 missed our pass mark (0.2 eV and 25%, with differences under 50% off and 85% right in sign). Trends between faces are barely tested. No measured case had a halogen, a precursor or a large ligand, or was on Mo or a compound.", "That check is of clean faces. Among spectators only two values were checked, water's binding among O on Ru and CO's barrier to burning among O on Rh (with 0.44 of a layer, against the measured 0.5), and the mean absolute error was 0.18 eV (20% of the mean size) in rev-vdW-DF2, 0.33 (37%) in r²SCAN+rVV10, 0.18 (21%) in optB88-vdW and 0.27 (30%) in RPBE. These are too few for a pass.", "A lower arrangement may exist. A fragment that is no step's reactant has seldom had such a start.", "Of 161 random states and tops on covered faces, a search twice as long from another seed found one lower by over 0.1 eV for 29 (18%), by 1.12 eV at most, and only a higher one for 25. It found one for 1 of the 2 that had none.", "In 14 random cases with no spin in the narrower cells, VASP's r²SCAN+rVV10 gave the saddles' heights over their two ends within 0.008 eV of this program's on average (1.0% of their mean size), and 0.04 eV at worst."], "search": "The learned potential PET-MAD relaxed 40 starts, and then 16 changes to the lowest. Another learned potential relaxed the lowest again, with more starts. DFT relaxed 5 of the proposed structures.", "outcome": "No minimum was found in which it and the layer both stay whole. In rev-vdW-DF2 the lowest of the starts that broke gave 2 SiH* + 3 H*.", "run_times": ["a search for a fragment's layers with the learned potential PET-MAD (124 atoms): 4,373 s on 16 vCPUs (AMD EPYC).", "anneals by molecular dynamics, and relaxations with a learned potential, and not DFT (120 atoms): 119 s on one shared H100.", "relaxations with a learned potential, and not DFT, 2 runs (120 to 127 atoms): 2 to 19 s each on one shared H100.", "rev-vdW-DF2 relaxation of a slab in our DFT code, 9 runs (120 to 127 atoms): 285 to 2,000 s each on 16 vCPUs (AMD EPYC, Intel Xeon).", "rev-vdW-DF2 single point on a slab in our DFT code, with a search for lower electronic states, 2 runs (120 atoms): 233 to 279 s each on 32 vCPUs (AMD EPYC).", "a search for a fragment's poses with the learned potential PET-MAD (127 atoms): 488 s on 16 vCPUs (Intel Xeon).", "r²SCAN+rVV10 single point on a slab in our DFT code, with a search for lower electronic states (120 atoms): 279 s on 16 vCPUs (AMD EPYC).", "rev-vdW-DF2 single point on a slab in our DFT code, with a search for lower electronic states, 2 runs (120 atoms): 121 to 205 s each on 16 vCPUs (AMD EPYC).", "optB88-vdW single point on a slab in our DFT code, with a search for lower electronic states (120 atoms): 328 s on 32 vCPUs (Intel Xeon).", "RPBE single point on a slab in our DFT code, with a search for lower electronic states (120 atoms): 1,202 s on 32 vCPUs (Intel Xeon)."]}